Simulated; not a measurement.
{"material": "MoIr₃ on 4H-SiC(000-1)", "family": "contacts to silicon carbide", "design": {"semiconductor": "4H-SiC", "face": "(000-1)", "contact": "MoIr3"}, "name": "MoIr₃ on 4H-SiC(000-1)", "semiconductor": "4H-SiC", "semiconductor_face": "(000-1)", "contact": "MoIr3", "contact_structure": "relaxed from COD 1523680", "contact_space_group": "P6_3/mmc", "spin": "none, so any magnetic order is left out", "terminating_element": null, "segregated_element": null, "method": "Periodic cells of alternating semiconductor and contact, each with two interfaces and its own orientation of the contact, which takes the strain. The learned potential PET-MAD chose each cell's endings and arrangement. Our DFT code then relaxed all but the semiconductor's middle in r²SCAN (PAW, 480 eV). A barrier joins r²SCAN's Fermi level to the bulk's HSE06 band edges through the electrostatic potential in that middle, with spin–orbit coupling in the valence edge. It is the named face's, and the interface energy is the mean of that face's and the opposite one's. The interface energy is against the bulk semiconductor and the strained contact, whose strain energy is the learned potential's, at the chemical potentials given, which are in the middle of any range that is left free, and against the pure element for any added atoms. That with no reservoir has each cell at the potentials that favour it least, of those that the two crystals allow. A relaxation has settled once its forces are under 0.12 eV/Å and the next step promises under 0.03 eV, or once they are under 0.35 eV/Å and two steps have gained under 0.03 eV.", "check_against_measurements": {"summary": "This method failed its comparison with measurements on such contacts. Against 8 published barriers of cleanly laid or reacted contacts on bare 6H-SiC, it was 0.39 eV off (root mean square), and 0.18 eV too high on average. Seven more, on oxygen-covered 3C-SiC, were 0.71 eV too low. Over all 15, the difference between two contacts was 0.51 eV off, which is worse than the 0.41 eV of predicting none, and had the right sign in only 12 of 23 pairs that differ by 0.2 eV or more. Most compounds, and interface energies, are unchecked. The calculated gaps are 0.11 to 0.14 eV under the measured ones in Hara's thesis (Kyoto University). So these values are this method's, and aren't known to be a real contact's.", "properties": {}}, "notes": ["with one cell, the barrier is that of the arrangement found, and another search could give a different one", "on this polar face the barrier is rough, as the potential's slope in the semiconductor's middle is followed in a straight line to the face", "every interface is clean and at 0 K; the search lets the outer 3 to 4 Å of each crystal mix, which for a reactive metal can take up most or all of the contact, as that may be only 11 Å thick", "the search is short and can miss the lowest arrangement, and the barriers have no image lowering or band bending", "the k-mesh is shifted to leave out the zone's centre, so states at a band's very edge aren't sampled; a negative barrier means that the Fermi level lies in the band, and its size is rough", "VASP supplied the band edges' small steps from the k-mesh to the true extrema, and the spin–orbit shift", "the search could add or remove outer atoms, so the element that meets the contact needn't be the one that usually ends this face"], "electron_barrier_eV": 0.96, "hole_barrier_eV": 2.18, "hse06_band_gap_eV": 3.14, "interface_energy_J_per_m2": 0.64, "interface_energy_with_no_reservoir_J_per_m2": 1.68, "values_are": "means over the cells", "cells_without_a_result": 0, "barrier_standard_error_eV": 0.27, "barrier_standard_error_is": "from the 0.27 eV by which such a contact's cells usually scatter", "chemical_potentials_against_the_elements_eV": {"Si": -0.36, "C": -0.36, "Mo": -0.72, "Ir": -0.24}, "cells": [{"contact_face": "(0001)", "contact_strains_percent": [-3.2, -3.2], "area_angstrom2": 24.6, "formula": "C27Ir21Mo5Si32", "electron_barrier_eV": 0.96, "hole_barrier_eV": 2.18, "interface_energy_J_per_m2": 0.64, "rough_electron_barrier_at_the_opposite_face_eV": 2.26, "k_mesh": [6, 6, 1], "largest_force_eV_per_angstrom": 0.059, "relaxation_settled": true, "thickest_mixed_layer_angstrom": 0.9, "contact_atoms": 26, "contact_atoms_over_3.6_angstrom_from_the_semiconductors": 13, "structure_from_the_learned_potential": {"lattice_angstrom": [[4.614, 2.664, 0.0], [-4.614, 2.664, 0.0], [-3.088, 0.011, 40.424]], "species": ["Mo", "Ir", "Ir", "Ir", "Si", "Ir", "Ir", "Ir", "Si", "Si", "Si", "C", "C", "C", "Si", "Si", "Si", "C", "C", "C", "Si", "Si", "Si", "C", "C", "C", "Si", "Si", "Si", "C", "C", "C", "Si", "Si", "Si", "C", "C", "C", "Si", "Si", "Si", "C", "C", "C", "Si", "Si", "Si", "C", "C", "C", "Si", "Si", "Si", "C", "C", "C", "Si", "Si", "Si", "C", "C", "C", "Si", "Si", "Si", "Ir", "Ir", "Ir", "Si", "Mo", "Ir", "Ir", "Ir", "Ir", "Mo", "Ir", "Ir", "Mo", "Ir", "Ir", "Ir", "Ir", "Mo", "Ir", "Ir"], "cartesian_positions_angstrom": [[-1.53, 4.434, -15.028], [-3.77, 3.115, -15.092], [-1.556, 1.707, -15.092], [0.73, 3.156, -15.093], [0.006, 1.773, -13.027], [-2.046, 2.95, -12.766], [2.048, 2.96, -12.764], [0.011, 4.738, -12.761], [-1.553, 2.686, -10.422], [1.564, 2.673, -10.421], [-0.006, 5.307, -10.419], [1.522, 0.898, -9.76], [-1.522, 0.904, -9.76], [0.004, 3.536, -9.76], [-3.08, 3.555, -7.877], [-1.534, 0.893, -7.877], [0.001, 3.548, -7.877], [-1.538, 4.441, -7.254], [1.537, 4.441, -7.251], [-0.0, 1.777, -7.241], [-0.0, 1.777, -5.354], [1.538, 4.44, -5.359], [-1.539, 4.441, -5.36], [1.538, 0.888, -4.719], [-1.539, 0.888, -4.719], [-0.001, 3.554, -4.719], [1.538, 0.888, -2.832], [-1.538, 0.888, -2.832], [0.0, 3.552, -2.832], [-1.538, 2.664, -2.209], [0.0, 0.0, -2.209], [1.538, 2.664, -2.209], [-1.538, 2.664, -0.315], [0.0, 0.0, -0.315], [1.538, 2.664, -0.315], [1.538, 0.888, 0.315], [-1.538, 0.888, 0.315], [0.0, 3.552, 0.315], [1.538, 0.888, 2.203], [-1.538, 0.888, 2.203], [0.0, 3.552, 2.203], [0.0, 1.776, 2.826], [1.538, 4.44, 2.826], [-1.538, 4.44, 2.826], [-0.001, 1.775, 4.719], [1.538, 4.438, 4.719], [-1.539, 4.438, 4.718], [1.537, 0.886, 5.356], [-1.538, 0.885, 5.356], [-0.0, 3.551, 5.355], [-0.001, 3.551, 7.237], [1.539, 0.888, 7.238], [-1.538, 0.886, 7.238], [1.535, 2.665, 7.872], [-4.611, 2.663, 7.872], [-1.538, 2.66, 7.872], [1.534, 2.665, 9.758], [-4.607, 2.663, 9.758], [-1.538, 2.655, 9.758], [3.08, 3.541, 10.393], [1.543, 0.891, 10.394], [-0.008, 3.549, 10.395], [1.815, 1.07, 12.251], [3.093, 3.219, 12.253], [-0.297, 3.7, 12.253], [0.387, 0.226, 13.845], [-1.541, 2.212, 13.847], [1.144, 2.886, 13.85], [3.076, 1.776, 14.655], [-0.001, 1.78, 16.302], [0.03, 4.44, 16.44], [2.292, 3.141, 16.437], [-2.327, 3.085, 16.441], [0.763, 3.106, 18.64], [3.076, 1.781, 18.632], [-3.848, 3.12, 18.643], [-1.534, 1.78, 18.642], [-0.002, 1.781, 20.886], [2.302, 3.118, 20.874], [0.002, 4.445, 20.874], [-2.312, 3.107, 20.875], [0.777, 3.116, 23.128], [3.073, 1.782, 23.079], [-3.85, 3.102, 23.127], [-1.55, 1.79, 23.128]]}, "structure_relaxed_in_r2scan": {"lattice_angstrom": [[4.614, 2.664, 0.0], [-4.614, 2.664, 0.0], [-3.059, 0.003, 40.476]], "species": ["Mo", "Ir", "Ir", "Ir", "Si", "Ir", "Ir", "Ir", "Si", "Si", "Si", "C", "C", "C", "Si", "Si", "Si", "C", "C", "C", "Si", "Si", "Si", "C", "C", "C", "Si", "Si", "Si", "C", "C", "C", "Si", "Si", "Si", "C", "C", "C", "Si", "Si", "Si", "C", "C", "C", "Si", "Si", "Si", "C", "C", "C", "Si", "Si", "Si", "C", "C", "C", "Si", "Si", "Si", "C", "C", "C", "Si", "Si", "Si", "Ir", "Ir", "Ir", "Si", "Mo", "Ir", "Ir", "Ir", "Ir", "Mo", "Ir", "Ir", "Mo", "Ir", "Ir", "Ir", "Ir", "Mo", "Ir", "Ir"], "cartesian_positions_angstrom": [[-1.545, 4.442, -14.897], [-3.808, 3.109, -15.153], [-1.561, 1.741, -15.146], [0.745, 3.142, -15.155], [-0.009, 1.78, -12.994], [-2.05, 2.942, -12.77], [2.018, 2.97, -12.778], [0.013, 4.761, -12.776], [-1.548, 2.682, -10.414], [1.573, 2.67, -10.415], [-0.002, 5.298, -10.413], [1.526, 0.896, -9.761], [-1.512, 0.9, -9.758], [0.01, 3.526, -9.757], [-3.077, 3.552, -7.873], [-1.527, 0.89, -7.872], [0.007, 3.543, -7.871], [-1.532, 4.438, -7.248], [1.543, 4.438, -7.246], [0.006, 1.774, -7.23], [0.004, 1.774, -5.348], [1.543, 4.439, -5.355], [-1.534, 4.438, -5.355], [1.543, 0.886, -4.714], [-1.535, 0.886, -4.715], [0.005, 3.552, -4.716], [1.538, 0.888, -2.832], [-1.538, 0.888, -2.832], [0.0, 3.552, -2.832], [-1.538, 2.664, -2.209], [0.0, 0.0, -2.209], [1.538, 2.664, -2.209], [-1.538, 2.664, -0.315], [0.0, 0.0, -0.315], [1.538, 2.664, -0.315], [1.538, 0.888, 0.315], [-1.538, 0.888, 0.315], [0.0, 3.552, 0.315], [1.538, 0.888, 2.203], [-1.538, 0.888, 2.203], [0.0, 3.552, 2.203], [0.0, 1.776, 2.826], [1.538, 4.44, 2.826], [-1.538, 4.44, 2.826], [-0.001, 1.776, 4.716], [1.537, 4.439, 4.716], [-1.539, 4.439, 4.715], [1.538, 0.888, 5.354], [-1.539, 0.887, 5.354], [-0.002, 3.552, 5.354], [-0.003, 3.552, 7.234], [1.537, 0.889, 7.236], [-1.54, 0.887, 7.235], [1.533, 2.667, 7.867], [-4.612, 2.665, 7.867], [-1.54, 2.66, 7.866], [1.535, 2.666, 9.754], [-4.611, 2.664, 9.754], [-1.54, 2.66, 9.754], [3.078, 3.544, 10.39], [1.542, 0.894, 10.388], [-0.01, 3.552, 10.388], [1.829, 1.091, 12.245], [3.102, 3.195, 12.247], [-0.328, 3.704, 12.246], [0.392, 0.225, 13.82], [-1.547, 2.206, 13.833], [1.142, 2.896, 13.826], [3.075, 1.775, 14.677], [0.008, 1.78, 16.295], [0.031, 4.446, 16.459], [2.298, 3.137, 16.459], [-2.314, 3.086, 16.468], [0.779, 3.1, 18.676], [3.08, 1.78, 18.646], [-3.849, 3.116, 18.68], [-1.523, 1.786, 18.673], [0.007, 1.78, 20.931], [2.31, 3.123, 20.892], [0.016, 4.438, 20.889], [-2.311, 3.106, 20.891], [0.783, 3.117, 23.134], [3.083, 1.782, 23.135], [-3.833, 3.107, 23.126], [-1.541, 1.783, 23.126]]}}], "notes_on_the_results": {"notes": ["the search could add or remove atoms at the chemical potentials given, as if from a reservoir, and the interface energy includes what that gained; had the two crystals been their only source, with pure elements left over, the same cells would give 1.68 J/m², or less if those elements reacted in turn"]}, "run_times": ["structure search with the learned potential PET-MAD, 2 runs (85 to 158 atoms): 478 to 656 s each on 16 vCPUs (AMD EPYC).", "r²SCAN relaxation in our DFT code (85 atoms): 320 s on 16 vCPUs (Intel Xeon).", "r²SCAN single point in our DFT code (85 atoms): 297 s on 16 vCPUs (Intel Xeon)."]}